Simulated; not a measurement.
{"material": "amorphous SiO₂/largely crystalline HfO₂ with an oxide layer of Ga, at 10.9×10¹⁴ cations/cm²", "family": "thinner and thicker dipole layers between amorphous silica and largely crystalline hafnia", "design": {"dopant": "Ga", "codopant": null, "share": 50, "cations": 12}, "added_cations_1e14_per_cm2": {"Ga": 10.88}, "method": "Learned potentials made this structure. NEP89 quenched the two films, and PET-MAD relaxed them, and then, with every mass set to 25 u, melted the middle of the stack at 5000 K, held it at 3200 K for 4.5 ps, cooled it to 1400 K in 9 ps and then to 100 K, and relaxed it. r²SCAN at 500 eV (PAW, Γ point, dipole correction) then relaxed it for up to 12 steps, towards 0.12 eV/Å. Atoms tagged 0 stayed where the potentials put them, and those tagged 2 moved as one body. The undoped stacks' and crystalline oxides' values were calculated beforehand in the DFT code, with the same PAW files. A threshold shift is the vacuum step of a blank, which is the same stack with a layer of HfO₂, less this stack's. The blank's layer has as many cations as this one. What HSE06 adds to the blank is taken from a blank with eight. No cell was tested for whether bonds still join the silica to the hafnia.", "check_against_measurements": "At this dose the method failed its check. With La, Al and Y, mean shifts from the blank were 0.37 V off, where predicting no shift gives 0.29, though the three came out in the measured order. From the stack with no layer, which wasn't the check's zero, they were 0.20 V off. The measured values were interpolated or scaled from other doses, and the other elements and quantities are unchecked at this one. No measured shift was compared for Ga.", "limits": "There is no silicon channel, gate metal or fixed charge, and the layer was put at the interface by hand. The potentials have no explicit long-range electrostatics. PET-MAD's energies favour large dipoles more than r²SCAN's do, so it probably exaggerates differences between layers. The slab's free faces can set its gap. The melt's height is fixed by an assumed volume for each oxide, which the added thickness mostly repeats.", "note": "This is one small glass. Its step scatters from glass to glass by 0.6 to 1.2 V, depending on the layer, so only the mean of many is a prediction. A state's shares are as the DFT code divides it among the atoms, and another division would give other shares.", "zero_of_the_shifts": "The blank only adds HfO₂ to HfO₂, which should shift nothing, yet its vacuum step lies 0.41 ± 0.05 V from that of the stack with no layer, for an unknown cause. So the zero of these shifts is unsure by about that much, and those from the blank were mostly more negative than the measured ones.", "threshold_shift_of_all_cells_V": {"mean": 0.132, "standard_error": 0.076, "cells": 128, "mean_from_the_stack_with_no_layer": 0.542}, "r2SCAN": {"vacuum_step_hafnia_less_silica_eV": -1.337, "slab_gap_eV": 3.666, "highest_filled_state_shares": {"Si": 0.0, "O": 0.95, "Hf": 0.04, "Ga": 0.01}, "lowest_empty_state_shares": {"Si": 0.03, "O": 0.54, "Hf": 0.05, "Ga": 0.38}, "threshold_shift_V": -0.116, "largest_force_left_eV_per_angstrom": 0.153, "dopants": {"Ga": {"effective_coordination_number": 3.87, "oxygen_bond_angstrom": 1.86, "share_of_its_oxygens_on_Si": 0.44, "share_of_its_oxygens_on_Hf": 0.53}}, "Si_O_Si_bridges": 38, "oxygens_on_one_Si": 20, "O_O_bonds": 0}, "structure_from_the_learned_potentials": {"cell_angstrom": [10.5, 10.5, 30.0], "elements": "Si O O O O Si O Si O O O O O O O O Si O O O O Si Si O Si Si Si Si O O O O O O O O O Si O O O Si Si O O O Si O Si Si Si Si O O Si O O O O O O O Si Si O O Si Si O Si O O O O O O O Hf O O O O O O Hf Hf Hf Hf Hf Hf Hf O O Hf Hf Hf Hf Hf Hf Hf Hf Hf Hf O O O O O Hf O O O Hf O O Hf O O O O O O O O O O O O O Hf O O Hf O O O O O Hf O O O O O O O Ga O Ga O O O O Ga O O Ga Ga O O Ga Ga O Ga O Ga Ga Ga O O Ga O O O", "tags": "000001100110010111111111100010001000000110111110011101001001010011111110221112121112121112222121111112212212211121221112221222122211222211122112111111111111111111111111111111", "positions_angstrom": [[9.438, 1.567, 7.593], [3.667, 6.087, 7.752], [10.252, 8.343, 5.972], [7.912, 2.169, 7.746], [0.241, 3.894, 8.874], [1.213, 7.823, 12.13], [8.452, 3.144, 16.852], [0.986, 3.529, 7.501], [6.335, 0.138, 7.507], [5.416, 6.412, 9.649], [5.538, 2.565, 17.158], [3.45, 8.221, 9.276], [4.907, 9.695, 5.616], [1.392, 2.114, 11.007], [9.073, 8.654, 8.472], [4.342, 5.464, 13.506], [2.703, 5.379, 13.263], [6.883, 10.122, 10.238], [9.762, 4.578, 11.285], [3.732, 2.422, 12.263], [5.278, 2.237, 14.45], [7.16, 9.036, 11.426], [5.508, 9.93, 16.97], [0.242, 7.908, 10.797], [9.546, 4.676, 9.687], [6.342, 1.71, 7.862], [2.511, 9.424, 8.686], [1.383, 8.343, 6.176], [2.203, 5.458, 17.7], [2.467, 2.821, 7.623], [5.47, 8.047, 7.556], [5.261, 2.635, 7.046], [6.004, 1.348, 12.013], [9.355, 0.16, 6.812], [1.267, 4.969, 6.826], [10.402, 2.577, 6.737], [9.43, 6.233, 9.212], [3.481, 10.419, 6.027], [10.253, 1.352, 8.987], [1.678, 10.276, 9.752], [5.733, 8.447, 11.963], [2.72, 5.62, 6.506], [4.594, 2.051, 15.929], [7.968, 4.264, 9.382], [5.891, 1.929, 9.406], [4.302, 0.069, 10.494], [8.452, 10.273, 17.41], [7.583, 8.795, 6.227], [6.082, 9.27, 6.692], [5.757, 0.767, 10.499], [4.81, 1.537, 13.058], [9.412, 7.728, 9.807], [2.229, 6.995, 5.742], [10.201, 0.178, 11.44], [9.071, 9.065, 6.883], [2.196, 9.582, 5.457], [4.485, 0.434, 16.176], [1.453, 8.596, 7.782], [3.56, 4.339, 5.839], [8.073, 7.829, 10.774], [3.37, 10.364, 7.668], [0.431, 7.878, 13.559], [4.518, 7.212, 8.565], [3.714, 2.834, 6.526], [1.695, 1.414, 13.576], [9.433, 0.873, 14.045], [2.123, 2.479, 12.404], [9.024, 0.64, 12.512], [1.922, 4.015, 12.877], [0.605, 0.872, 10.286], [2.276, 5.791, 14.813], [3.457, 1.497, 5.596], [0.186, 9.795, 22.516], [3.69, 2.021, 22.725], [9.696, 0.763, 16.991], [9.268, 5.922, 16.543], [5.914, 0.702, 20.746], [7.189, 0.549, 24.105], [5.353, 3.339, 20.911], [7.184, 9.795, 22.518], [6.328, 6.803, 14.562], [7.118, 8.023, 18.764], [1.825, 3.35, 20.915], [5.436, 6.956, 24.536], [7.189, 4.553, 20.388], [3.688, 0.547, 24.104], [9.484, 2.352, 18.795], [7.037, 9.631, 20.298], [5.395, 6.947, 18.425], [1.937, 8.386, 23.001], [8.938, 3.139, 23.021], [8.935, 4.513, 24.49], [1.938, 1.699, 24.54], [8.816, 6.859, 18.222], [5.437, 8.386, 23.001], [0.19, 9.639, 20.353], [1.78, 3.751, 16.979], [5.172, 1.899, 19.407], [4.513, 6.917, 15.27], [3.547, 4.641, 20.42], [3.692, 9.424, 20.24], [7.186, 5.805, 24.115], [3.686, 5.806, 24.115], [5.399, 8.508, 20.843], [8.936, 6.955, 24.536], [5.436, 9.76, 24.468], [7.059, 10.303, 16.591], [1.935, 4.513, 24.49], [5.438, 3.138, 23.022], [5.258, 5.726, 20.045], [8.654, 5.957, 20.248], [3.559, 3.25, 18.96], [0.186, 5.805, 24.114], [0.306, 3.327, 15.53], [3.685, 4.546, 22.536], [0.188, 0.549, 24.104], [3.327, 0.87, 19.923], [8.198, 0.306, 18.947], [9.24, 8.834, 17.378], [0.186, 4.547, 22.534], [5.437, 4.514, 24.489], [7.187, 4.548, 22.535], [1.928, 8.759, 20.952], [0.187, 2.024, 22.725], [8.94, 9.758, 24.469], [1.936, 6.955, 24.534], [4.818, 5.846, 16.875], [3.687, 7.269, 22.719], [0.186, 7.269, 22.717], [8.937, 8.384, 23.001], [7.091, 5.433, 18.266], [0.104, 1.139, 20.097], [1.939, 3.138, 23.021], [8.938, 1.698, 24.543], [7.187, 7.268, 22.718], [7.189, 2.023, 22.726], [1.1, 2.207, 18.044], [2.004, 5.888, 20.366], [0.074, 5.154, 20.44], [5.44, 1.698, 24.543], [1.938, 9.76, 24.469], [8.981, 3.415, 20.809], [8.899, 8.862, 20.84], [3.682, 9.794, 22.516], [2.315, 9.095, 12.234], [4.167, 0.047, 13.373], [1.836, 7.077, 18.47], [10.314, 4.192, 18.73], [1.43, 7.427, 15.03], [5.205, 8.379, 16.65], [1.297, 9.665, 18.69], [8.499, 2.043, 11.918], [1.3, 10.458, 15.533], [6.734, 5.341, 10.088], [8.113, 4.412, 14.044], [3.545, 7.836, 18.888], [0.304, 1.48, 15.005], [6.884, 3.784, 17.463], [7.146, 2.899, 19.126], [1.201, 7.854, 16.756], [6.435, 5.425, 13.478], [9.17, 4.349, 15.628], [3.196, 2.817, 15.959], [2.48, 10.071, 14.1], [8.007, 9.851, 12.54], [1.886, 1.963, 19.692], [8.475, 3.782, 12.291], [4.131, 9.321, 11.802], [5.292, 10.222, 18.568], [3.088, 8.36, 14.714], [0.588, 9.612, 17.037], [0.105, 7.066, 19.214], [2.18, 6.488, 12.168], [6.83, 4.774, 11.835]]}, "structure_after_r2SCAN": {"cell_angstrom": [10.5, 10.5, 30.0], "elements": "Si O O O O Si O Si O O O O O O O O Si O O O O Si Si O Si Si Si Si O O O O O O O O O Si O O O Si Si O O O Si O Si Si Si Si O O Si O O O O O O O Si Si O O Si Si O Si O O O O O O O Hf O O O O O O Hf Hf Hf Hf Hf Hf Hf O O Hf Hf Hf Hf Hf Hf Hf Hf Hf Hf O O O O O Hf O O O Hf O O Hf O O O O O O O O O O O O O Hf O O Hf O O O O O Hf O O O O O O O Ga O Ga O O O O Ga O O Ga Ga O O Ga Ga O Ga O Ga Ga Ga O O Ga O O O", "tags": "000001100110010111111111100010001000000110111110011101001001010011111110221112121112121112222121111112212212211121221112221222122211222211122112111111111111111111111111111111", "positions_angstrom": [[9.438, 1.567, 7.593], [3.667, 6.087, 7.752], [10.252, 8.343, 5.972], [7.912, 2.169, 7.746], [0.241, 3.894, 8.874], [1.209, 7.765, 11.923], [8.013, 2.78, 16.794], [0.986, 3.529, 7.501], [6.335, 0.138, 7.507], [5.413, 6.407, 9.637], [4.993, 2.252, 17.057], [3.45, 8.221, 9.276], [4.907, 9.695, 5.616], [1.31, 2.091, 10.923], [9.073, 8.654, 8.472], [4.203, 5.29, 13.277], [2.577, 5.286, 13.044], [6.932, 10.132, 10.253], [9.653, 4.53, 11.265], [3.676, 2.361, 12.084], [4.886, 2.163, 14.424], [7.172, 9.013, 11.423], [4.999, 9.658, 16.76], [0.301, 7.938, 10.588], [9.517, 4.668, 9.659], [6.342, 1.71, 7.862], [2.511, 9.424, 8.686], [1.383, 8.343, 6.176], [1.662, 5.292, 17.742], [2.467, 2.821, 7.623], [5.47, 8.047, 7.556], [5.261, 2.635, 7.046], [5.967, 1.339, 12.039], [9.355, 0.16, 6.812], [1.267, 4.969, 6.826], [10.402, 2.577, 6.737], [9.43, 6.233, 9.212], [3.481, 10.419, 6.027], [10.253, 1.352, 8.987], [1.694, 10.274, 9.748], [5.738, 8.414, 11.906], [2.72, 5.62, 6.506], [4.062, 1.822, 15.798], [7.954, 4.273, 9.271], [5.913, 1.936, 9.412], [4.353, 0.044, 10.429], [7.918, 9.866, 17.258], [7.583, 8.795, 6.227], [6.082, 9.27, 6.692], [5.793, 0.765, 10.5], [4.678, 1.465, 12.97], [9.403, 7.725, 9.771], [2.229, 6.995, 5.742], [10.176, 0.096, 11.393], [9.071, 9.065, 6.883], [2.196, 9.582, 5.457], [3.987, 0.171, 15.917], [1.453, 8.596, 7.782], [3.56, 4.339, 5.839], [8.111, 7.832, 10.783], [3.37, 10.364, 7.668], [0.296, 7.798, 13.258], [4.518, 7.212, 8.565], [3.714, 2.834, 6.526], [1.714, 1.328, 13.45], [9.374, 1.164, 13.827], [2.083, 2.416, 12.278], [8.959, 0.647, 12.368], [1.785, 3.916, 12.768], [0.571, 0.815, 10.254], [2.156, 5.778, 14.563], [3.457, 1.497, 5.596], [-0.463, 9.359, 22.296], [3.041, 1.585, 22.504], [9.191, 0.237, 16.746], [8.741, 5.56, 16.52], [5.244, 0.334, 20.553], [6.54, 0.113, 23.884], [4.671, 2.973, 20.69], [6.536, 9.358, 22.297], [6.096, 6.559, 14.523], [6.447, 7.649, 18.642], [1.228, 2.885, 20.696], [4.788, 6.52, 24.315], [6.506, 4.229, 20.183], [3.039, 0.111, 23.883], [8.895, 2.008, 18.724], [6.406, 9.278, 20.089], [4.761, 6.612, 18.252], [1.288, 7.95, 22.78], [8.289, 2.703, 22.8], [8.287, 4.077, 24.269], [1.29, 1.263, 24.32], [8.203, 6.527, 18.127], [4.789, 7.95, 22.78], [-0.45, 9.038, 20.081], [1.373, 3.441, 17.221], [4.534, 1.557, 19.212], [4.21, 6.681, 15.07], [2.883, 4.32, 20.228], [3.068, 9.083, 20.062], [6.538, 5.369, 23.894], [3.038, 5.37, 23.894], [4.761, 8.146, 20.624], [8.288, 6.518, 24.315], [4.787, 9.324, 24.247], [6.553, 9.977, 16.379], [1.286, 4.077, 24.269], [4.79, 2.701, 22.801], [4.64, 5.365, 19.878], [8.069, 5.541, 20.075], [2.903, 2.984, 18.666], [-0.462, 5.369, 23.893], [0.037, 3.191, 15.55], [3.036, 4.109, 22.315], [-0.461, 0.113, 23.883], [2.715, 0.529, 19.704], [7.581, -0.002, 18.748], [8.607, 8.413, 17.418], [-0.463, 4.111, 22.313], [4.788, 4.078, 24.268], [6.539, 4.111, 22.314], [1.317, 8.358, 20.743], [-0.461, 1.588, 22.504], [8.291, 9.322, 24.248], [1.287, 6.519, 24.313], [4.301, 5.552, 16.638], [3.039, 6.833, 22.498], [-0.463, 6.832, 22.496], [8.289, 7.948, 22.78], [6.48, 5.073, 18.1], [-0.547, 0.57, 19.924], [1.29, 2.702, 22.8], [8.289, 1.262, 24.322], [6.538, 6.832, 22.497], [6.54, 1.587, 22.505], [0.484, 1.725, 17.925], [1.362, 5.488, 20.524], [-0.486, 4.796, 20.297], [4.791, 1.262, 24.322], [1.29, 9.324, 24.248], [8.426, 2.977, 20.557], [8.224, 8.413, 20.633], [3.034, 9.358, 22.295], [2.336, 8.972, 12.092], [4.09, -0.045, 13.239], [1.186, 7.032, 18.108], [9.941, 3.805, 18.581], [1.189, 7.35, 14.759], [4.708, 8.098, 16.516], [0.805, 9.196, 18.454], [8.403, 1.949, 11.582], [1.084, 10.38, 15.364], [6.702, 5.284, 10.015], [7.87, 4.134, 13.956], [2.958, 7.543, 18.678], [0.341, 1.507, 14.782], [6.398, 3.414, 17.308], [6.535, 2.562, 18.993], [0.605, 7.72, 16.402], [6.285, 5.226, 13.399], [8.829, 3.999, 15.603], [2.632, 2.509, 15.884], [2.451, 9.996, 14.075], [7.991, 9.836, 12.56], [1.141, 1.404, 19.604], [8.348, 3.636, 12.175], [4.122, 9.249, 11.676], [4.728, 9.968, 18.334], [2.856, 8.265, 14.606], [0.173, 9.546, 16.771], [-0.447, 6.817, 19.102], [2.095, 6.372, 11.925], [6.738, 4.67, 11.731]]}, "run_times": ["melt and quench of 2 cells with the learned potential PET-MAD, 64 runs (174 atoms): 2,351 to 6,699 s each on 4 vCPUs (AMD EPYC, Intel Xeon).", "r²SCAN relaxation, 128 runs (174 atoms): 99 to 1,350 s each on 16 vCPUs (AMD EPYC, Intel Xeon).", "HSE06 single point, 4 runs (174 atoms): 418 to 975 s each on 16 vCPUs (AMD EPYC, Intel Xeon)."]}